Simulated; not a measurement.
{"formula": "Ca(OH)Cl", "space_group": "P6_3mc", "property": "spontaneous polarisation and its reversal", "method": {"name": "r²SCAN, with a search for a non-polar structure from which the Berry phase could be followed, at 0 K", "program": "The DFT code, with our own scripts for that search", "known_error": "The error of these figures isn't known, since our tests against measurement counted no such run."}, "notes": ["References were sought only in the crystal's primitive cell. An antipolar order that needs a larger cell wasn't tried, and could lie far lower, even below the crystal.", "The search can miss a real ferroelectric, as in our tests it did NaNO₂, which reverses by turning its groups.", "The remaining notes are on the crystal's structure and ground state.", "The gap in r²SCAN is typically 20 to 30% too narrow, by our tests."], "caution": "Some of these results are doubtful; see the notes after them.", "structure": {"cell": {"a": 3.866, "c": 9.81}, "sites": [["Ca", "2b", "1/3", "2/3", 0], ["O", "2a", 0, 0, 0.0667], ["H", "2a", 0, 0, 0.1652], ["Cl", "2b", "1/3", "2/3", 0.3164]], "relaxed_in": "r²SCAN", "starting_structure": "a calculated one from the Materials Project"}, "values": {"spontaneous_polarisation_μC_per_cm2": null, "switching_barrier_upper_bound_meV_per_atom": null, "polar_well_depth_upper_bound_meV_per_atom": null, "ideal_switching_field_upper_bound_MV_per_cm": null}, "ground_state": {"method": "r²SCAN", "program": "dft", "energy_above_hull_meV_per_atom": 0, "magnetic_order": "none"}, "notes_on_the_results": {"notes": ["This run failed a check, so its figures are only in these notes, as calculated, and aren't given as values. The non-polar structure that was found is so distant that, without a firm path to it, it says little of the polar well.", "No polarisation or barrier is given. The reference is a non-polar structure halfway to the reversed crystal, but it has no gap, or one under 0.15 eV, in r²SCAN (whose gaps are usually too narrow). Each atom is taken straight to a nearby place of its kind in the reversed copy, so routes on which a group turns far, and most on which layers slide, aren't tried.", "Relaxed with its symmetry held, the reference has space group C2/c, and came out 1211 meV per atom above the crystal.", "With its own axes and origin, it has a = 3.308 Å, b = 7.483 Å, c = 12.09 Å and beta = 97.49°, with Ca at 4a (0, 0, 0), O at 4c (0.25, 0.25, 0), H at 4e (0, 0.5722, 0.25) and Cl at 4e (0, 0.0608, 0.25).", "The reference lies so high that it says little of how firmly the crystal is polar, and no depth is given for the polar well.", "The search found only far references, which take a large shear, or a shift of over 1.2 Å for some atom or 0.56 Å as a root mean square. A real crystal may well not switch by so long a route."]}, "run_times": {"this_property": ["The learned potential PET-OMat, screening of polarisation-switching paths (8 atoms, 2 paths): 16 s on 4 vCPUs (AMD EPYC).", "r²SCAN relaxation, 2 runs (8 atoms, 72 k-points): 12 s (14 steps) and 12 s (17 steps) on 4 vCPUs (AMD EPYC).", "r²SCAN relaxation, 4 runs (8 atoms): from 6 s (288 k-points, 5 steps) to 27 s (676 k-points, 5 steps) on 16 vCPUs, summing to 62 s.", "r²SCAN single point (8 atoms, 640 k-points): 10 s on 16 vCPUs (Intel Xeon).", "Together these used 22 vCPU-minutes."]}}